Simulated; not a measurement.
{"solid": "ScAl2", "about": "A crystal that was tested as a rival to conductors in their atomic layer deposition. It may be unstable, or no solid at these temperatures. It was relaxed from a database's structure, with no shaking. No other forms were searched, so this needn't be the lowest or the usual one.", "method": "Plane-wave PAW DFT, with no Hubbard U or spin–orbit coupling. rev-vdW-DF2 made the structures, and the other functionals are single points on those. Each energy had a search for lower electronic states, and is extrapolated to no smearing. optB88-vdW is close kin to rev-vdW-DF2, so their agreement shows little, and RPBE has no dispersion, which leaves layered and molecular crystals strained or unbound. Every functional's thermal terms come from rev-vdW-DF2's harmonic phonons (by phonopy), at a fixed volume, with no electronic, magnetic or configurational entropy. Melting, sublimation and other changes of phase are ignored.", "lab_check": "Against 26 measured enthalpies of formation of silicides and aluminides, the mean absolute error was 0.032 eV an atom (5.9% of the mean size) in rev-vdW-DF2, 0.046 (8.6%) in r²SCAN+rVV10, 0.049 (9.1%) in optB88-vdW and 0.026 (4.8%) in RPBE. In rev-vdW-DF2, 226 differences between them of over 0.1 eV an atom (0.29 on average) were 15% off, and 100% had the right sign. So rev-vdW-DF2 met our pass mark (0.07 eV an atom and 15%, with differences under 50% off and 85% right in sign). Other solids weren't checked.", "formation_in_eV_an_atom": {"from": "solid Sc and solid Al", "static_energy": {"rev-vdW-DF2": -0.497, "r²SCAN+rVV10": -0.545, "optB88-vdW": -0.507, "RPBE": -0.479}, "agreement_on_that": "The methods agree on the sign, and range over 0.07 eV an atom, or 13% of their mean.", "enthalpy_at_298_K": {"rev-vdW-DF2": -0.495, "r²SCAN+rVV10": -0.542, "optB88-vdW": -0.504, "RPBE": -0.476}, "free_energy_at_200_°C": {"rev-vdW-DF2": -0.473, "r²SCAN+rVV10": -0.521, "optB88-vdW": -0.483, "RPBE": -0.455}, "free_energy_at_300_°C": {"rev-vdW-DF2": -0.469, "r²SCAN+rVV10": -0.516, "optB88-vdW": -0.478, "RPBE": -0.45}, "free_energy_at_400_°C": {"rev-vdW-DF2": -0.464, "r²SCAN+rVV10": -0.511, "optB88-vdW": -0.473, "RPBE": -0.445}}, "in_rev-vdW-DF2": {"space_group": "Fd-3m (227)", "volume_in_Å³_an_atom": 17.99, "shortest_distances_in_Å": {"Al–Al": 2.672, "Al–Sc": 3.133, "Sc–Sc": 3.273}, "structure": {"cell": {"a_Å": 5.344, "b_Å": 5.344, "c_Å": 5.344, "alpha": 60.0, "beta": 60.0, "gamma": 60.0}, "fractional_positions": "Sc 0.0000 0.0000 0.0000; Sc 0.2500 0.2500 0.2500; Al 0.6250 0.6250 0.6250; Al 0.1250 0.6250 0.6250; Al 0.6250 0.1250 0.6250; Al 0.6250 0.6250 0.1250"}, "phonons": {"atoms_in_the_supercell": 36, "highest_in_cm⁻¹_with_no_LO–TO_splitting": 461, "zero_point_energy_in_eV_an_atom": 0.042, "entropy_at_298_K_in_J/K_a_mole_of_formula_units": 76.7}}, "doubts": ["Some of these results are doubtful; see the notes after them."], "notes_on_the_results": {"doubts": ["r²SCAN+rVV10's value counts from a magnetic state of Sc, which has no moment in rev-vdW-DF2."]}, "run_times": ["rev-vdW-DF2 relaxation of a crystal (6 atoms): 4 s on 16 vCPUs (AMD EPYC).", "rev-vdW-DF2 single point, with a search for lower electronic states (6 atoms): 9 s on 16 vCPUs (AMD EPYC).", "r²SCAN+rVV10 single point, with a search for lower electronic states (6 atoms): 21 s on 16 vCPUs (AMD EPYC).", "optB88-vdW single point, with a search for lower electronic states (6 atoms): 8 s on 16 vCPUs (AMD EPYC).", "RPBE single point, with a search for lower electronic states (6 atoms): 8 s on 16 vCPUs (AMD EPYC).", "rev-vdW-DF2 forces for phonopy's finite displacements, in the DFT code (36 atoms): 55 s on 16 vCPUs (AMD EPYC)."]}